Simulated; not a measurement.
{"formula": "KLiMnBr4", "space_group": "P2_1/m", "property": "orbital make-up of the electronic states", "method": {"name": "r²SCAN+U+rVV10 (U = 1.7 eV on Mn), with Löwdin's projections of the states", "program": "our DFT code", "known_error": "In our tests on eleven compounds of Cr to Ni, VASP's U, which acts on other orbitals than our DFT code's, gave the d states 1 to 9 points more of the valence edge, in one made the lowest empty state another band's, and moved the d states' centre up by up to 0.4 eV and the anion's p down by up to 0.6 in the five where those were compared, while another choice of orbitals often changes a share by 10 to 60% of itself."}, "notes": ["Our DFT code projects the states on free atoms' orbitals, made orthogonal by Löwdin's method, and our own script averages over energy, so counts and shares are approximate.", "A shell's centre is the mean energy of the middle 80% of its filled states, over all its element's atoms, and its marks are the means around their 10% and 90% points. Its count includes its share of the bonds, so a formally empty shell has one too.", "Energies are from the valence-band top, and states are counted down to −12 eV, or −17 for K 3p and Br 4p. A shell may have gaps between its marks, so its centre is a mean and needn't be a level. Weight in a distant band can pull a mark far out, and the centre too.", "The U lowers the filled states of the shell that it acts on and raises the empty ones, so these figures depend on its size.", "The shares of the highest filled and the lowest empty state are means over any states that are degenerate with them. Those within 0.3 eV can differ, since a flatter band nearby can outweigh that state.", "The rest of the states lies in shells that aren't named, such as most elements' outer s, or in no orbital, as between the atoms. At the lowest empty state it is so large that the named shells are a poor description. Most metals' empty p shells aren't projected on, so their neighbours' counts and shares take in part of that weight.", "These states are calculated without spin–orbit coupling, which would split Br 4p.", "The remaining notes are on the crystal's structure and ground state.", "In our tests on five chlorides and bromides, the gap in r²SCAN with a U was up to 1.5 eV too narrow.", "r²SCAN+U+rVV10 can choose the wrong magnetic order, or give one to a crystal that really has none."], "caution": "The crystal's structure or ground state is in some doubt; see the notes after the results.", "structure": {"cell": {"a": 6.56, "b": 7.445, "c": 8.567, "beta": 101.91}, "sites": [["K", "2e", 0.2097, 0.25, 0.0674], ["Li", "2e", 0.3029, 0.25, 0.6597], ["Mn", "2e", 0.7978, 0.25, 0.6518], ["Br", "2e", 0.485, 0.25, 0.4292], ["Br", "2e", 0.6196, 0.25, 0.8916], ["Br", "4f", 0.0633, 0.0017, 0.7254]], "relaxed_in": "r²SCAN+U+rVV10 (U = 1.7 eV on Mn)", "starting_structure": "a calculated one from the Alexandria database"}, "values": {"filled_shells": {"K 3p": {"electrons_per_atom": 6.0, "centre_eV": -12.48, "lower_mark_eV": -12.5, "upper_mark_eV": -12.4}, "Mn 3d": {"electrons_per_atom": 5.2, "centre_eV": -3.07, "lower_mark_eV": -3.8, "upper_mark_eV": -0.9}, "Br 4p": {"electrons_per_atom": 5.7, "centre_eV": -1.67, "lower_mark_eV": -3.1, "upper_mark_eV": -0.6}}, "shares_within_0.3_eV_of_the_valence_band_top_percent": {"Br 4p": 82, "Mn 3d": 16, "the rest": 1}, "shares_within_0.3_eV_of_the_conduction_band_bottom_percent": {"Mn 3d": 84, "Br 4p": 4, "the rest": 12}, "shares_of_the_highest_filled_state_percent": {"Br 4p": 85, "Mn 3d": 14, "the rest": 1}, "shares_of_the_lowest_empty_state_percent": {"Mn 3d": 19, "Br 4p": 5, "the rest": 76}}, "ground_state": {"method": "r²SCAN+U+rVV10", "program": "our DFT code", "energy_above_hull_meV_per_atom": 74, "magnetic_order": "antiferromagnetic"}, "notes_on_the_results": {"notes": ["The highest energy at which K 3p holds most of the states is −12.42 eV, and the next band begins 8.45 eV above that.", "The remaining notes are on the crystal's structure and ground state.", "The crystal's relaxation moved far from the starting structure."]}, "run_times": {"this_property": ["Our DFT code, r²SCAN+U+rVV10 single point with density of states (14 atoms, 48 k-points, 504-point k-mesh for the density of states, spin-polarised): 2.9 min on 16 vCPUs (Intel Xeon)."]}}